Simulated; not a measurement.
{"formula": "Sr2CaGeN", "space_group": "P4/mmm", "property": "electric field gradients and quadrupole couplings", "method": {"name": "r²SCAN+rVV10", "program": "dft", "known_error": "In our tests on 74 crystals, none a known magnet or with a U, 83 quadrupole couplings lay typically 10% from the measured ones, but small ones can be far off, and in four salts with nearly degenerate d orbitals Fe's Mössbauer splittings were mostly 1.6 to 3 times too large."}, "notes": ["The gradients are for atoms at rest. Vzz is the tensor's principal value of largest size. A coupling is the size of eQVzz/h, for the isotope's tabulated quadrupole moment Q (Stone, IAEA, INDC(NDS)-0833, 2021).", "The gradients are those of the magnetic state, whose order, uneven filling of the orbitals or slight distortion can give a site a gradient or an asymmetry that the structure's symmetry forbids. Where it makes a site's atoms differ, the largest is given. An NQR line leaves out the hyperfine field of that order, which would split it."], "caution": "Some of these results are doubtful; see the notes after them.", "values": {"sites": {"Sr": {"Vzz_1e21_V_per_m2": -16.8, "asymmetry": 0.06, "isotope": "87Sr", "quadrupole_coupling_size_MHz": 124, "highest_NQR_line_MHz": 20.7}, "Ca": {"Vzz_1e21_V_per_m2": -11.8, "asymmetry": 0.0, "isotope": "43Ca", "quadrupole_coupling_size_MHz": 11.7, "highest_NQR_line_MHz": 2.5}, "Ge": {"Vzz_1e21_V_per_m2": 8.11, "asymmetry": 0.0, "isotope": "73Ge", "quadrupole_coupling_size_MHz": 38.4, "highest_NQR_line_MHz": 6.4}, "N": {"Vzz_1e21_V_per_m2": -0.85, "asymmetry": 0.0, "Vzz_axis": "along c (towards a neighbouring Ca)", "isotope": "14N", "quadrupole_coupling_size_MHz": 0.418, "highest_NQR_line_MHz": 0.313}}}, "structure": {"cell": {"a": 5.172, "c": 4.724}, "sites": [["Sr", "2e", 0, 0.5, 0.5], ["Ca", "1a", 0, 0, 0], ["Ge", "1c", 0.5, 0.5, 0], ["N", "1b", 0, 0, 0.5]], "relaxed_in": "r²SCAN+rVV10", "starting_structure": "a calculated one from the Alexandria database"}, "ground_state": {"method": "r²SCAN+rVV10", "program": "dft", "energy_above_hull_meV_per_atom": 64, "magnetic_order": "ferromagnetic", "kind_of_order_is_decided_in_this_method": false}, "notes_on_the_results": {"notes": ["By Löwdin's projections, N's p orbital along the axis of Vzz holds 1.44 electrons, and the two across it 1.41 each on average. These counts move charge from anions to cations, so they compare only between sites with like neighbours, and to about 0.03 electron. In our tests an imbalance of under 0.2 electron followed the gradient poorly.", "At Sr, Ca and Ge, a coarser mesh of k-points may change the gradient by up to a quarter, or by 0.04 × 10²¹ V/m² where it is small.", "The remaining notes are on the crystal's structure and ground state.", "The magnetic order is undecided, since a rougher run with opposed spins, which are slight within the atomic spheres, ended near or below parallel spins and wasn't followed up. DFT often gives a metal weak moments that the real one lacks, so this one's may not be real."]}, "run_times": {"this_property": ["r²SCAN+rVV10 single point with electric field gradients, 2 runs (5 atoms, spin-polarised): 19 s (1,458 k-points) and 43 s (2,904 k-points) on 16 vCPUs (AMD EPYC).", "r²SCAN+rVV10 single point (5 atoms, 686 k-points, spin-polarised): 40 s on 4 vCPUs (AMD EPYC).", "Together these used 19 vCPU-minutes."]}}